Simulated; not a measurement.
{"what": "The passage of one W atom through monolayer 1H-MoTe₂ with O in place of one Te of the upper face.", "series": ["Metals through monolayer 1H-MoTe₂ with O in place of one Te of the upper face (the metal changes)", "W through openings in monolayer 1H-MoTe₂ (the opening changes)", "W through sheets with O in place of one chalcogen of the upper face (the sheet changes)"], "method": "Plane-wave PAW DFT in our DFT code, with a smooth cutoff about 540 eV, Gaussian smearing of 0.01 eV, a dipole correction and a search for lower electronic states at each minimum and top. Structures, and every value that names no other method, are from r²SCAN+rVV10 on Γ alone, at its own lattice constant. The values of HSE06+rVV10, rev-vdW-DF2, RPBE are single points at those structures, and not their own minima or saddles. HSE06's rVV10 has our DFT code's own fitted damping. RPBE has no dispersion. Each value under energies includes the change that r²SCAN+rVV10 gave on a Γ-centred 3×3 k-mesh. The periodic cell is neutral, with one guest, and the sheet free-standing, with no substrate, metal film or field. Energies are static, with no zero-point or thermal terms, and with collinear spin and no spin–orbit coupling.", "search": "The learned potential PET-MAD-S 1.6 proposed the structures: it dropped the atom on up to ten spots of each face (or of one, where they're alike) and put it at 16 random places in the sheet, all within 2.6 Å of the defect's middle, and relaxed 14 ways through, of which 2 had their minima relaxed in DFT. The minima and tops given here were then relaxed in r²SCAN+rVV10, with every atom free and the cell fixed, the tops by a climbing elastic band. The atom was also dropped into the widest channel, and straight over the potential's best landing, in r²SCAN+rVV10 itself. The path is the lowest over all those hops, which may be joined through copies by symmetry. Hops that looked far lower than the highest weren't climbed. No path was tried on which the atom stays behind in place of one of the sheet's, so a lower route may exist. The landings and the path were chosen on the coarser k-mesh. In choosing the deepest minimum, one more within 0.15 eV of the lowest was also compared on the finer one.", "lab_check": "The barriers are unchecked, as we found no measured one for a metal's passage through a known opening. Against related measurements, mostly on supported sheets or bulk crystals, r²SCAN+rVV10 missed two of our marks. Taking a top under the free atom's energy plus 0.3 eV as passable, it gave 4 of 5 reported outcomes (3 of them inferred with DFT's help), but not the only one that was blocked, Au at bilayer silica. For K on graphene it gave a binding 46% (0.46 eV) stronger, and a height just over 7% lower, than those on graphite, against marks of 25% and 7%. It met our marks on 6 bond lengths in graphene's holes (1.2% off on average; 4 are EXAFS fits of N-doped carbon powders) and on adatoms' sites and magnetism (5 of 6 right, but not Co's site).", "known_errors": "The search can miss a lower path or minimum. A second one, with other random starts and twice the effort, moved 5 of 58 random cases' barriers by over 0.1 eV: one down by 0.4 eV (53%), and four up by 8 to 14%. Another learned potential led DFT to a barrier over 0.1 eV lower in 2 of 27 (by 4 to 5%), and to such a deeper minimum in 1 of 28 (by 7% of its binding). Cells about twice as large moved 10 barriers by 0.05 eV on average (1.5% of their mean, but 45% of the smallest), and their binding energies by up to 7%, though the cases that depend most on the k-mesh weren't among them. In 4 cases VASP, on the same structures, differed by up to 0.02 eV in the barrier (at most 8%) and up to 0.13 eV in the binding energy (29% of that one).", "definitions": "A minimum counts if the guest has pulled none of the sheet's atoms from its place and lies within 3.4 Å of the defect's axis, or else only where no other was found. A landing is the lowest such one that an atom dropped from that side relaxed into, which can lie within the sheet, or at which the proposed paths stopped at over 2.3 Å from the middle on that side, if the way from there has the same top. A barrier is the path's top over that landing, so it leaves out the energy to get away again afterwards. The binding energy is the free atom's and the empty sheet's, less that of the deepest minimum that counts, which needn't lie on the path. A height is over the sheet's middle plane, as that lies about the atom. The solid metal is bcc W.", "doubts": ["Some of these results are doubtful; see the notes after them."], "empty_sheet": {"cell": "Mo21O1Te41", "unstrained_lattice_constant_A": 3.54, "faces_are_alike": false, "widest_straight_channel_radius_to_the_nuclei_A": 1.92, "cell_moment_muB": {"r²SCAN+rVV10": 0.0, "HSE06+rVV10": 0.0, "rev-vdW-DF2": 0.0, "RPBE": 0.0}, "highest_filled_and_lowest_empty_level_from_the_upper_vacuum_eV": {"r²SCAN+rVV10": [-5.13, -4.0], "HSE06+rVV10": [-5.37, -3.89]}, "about": "This is the lowest form that was found from starts near the plain cut. One whose atoms have hopped to other sites could be lower.", "largest_move_as_the_opening_relaxed_A": 0.35}, "free_atom_moment_muB": {"r²SCAN+rVV10": 6.0, "HSE06+rVV10": 6.0, "rev-vdW-DF2": 6.0, "RPBE": 6.0}, "outcome": "In r²SCAN+rVV10 the cell's moment is 0 μB at the upper landing and 4 at the top, so the barrier assumes that the spin changes freely on the way. In its deepest minimum the guest has opened a bond of the sheet, and pushed one Mo 1.5 Å from its site. That minimum still counts, as each atom keeps at least half of its bonds.", "energies": {"barrier_from_above_eV": {"r²SCAN+rVV10": 4.91, "HSE06+rVV10": 5.53, "rev-vdW-DF2": 5.0, "RPBE": 4.44}, "barrier_from_below_eV": {"r²SCAN+rVV10": 0.87, "HSE06+rVV10": 0.81, "rev-vdW-DF2": 0.69, "RPBE": 0.78}, "binding_energy_eV": {"r²SCAN+rVV10": 5.73, "HSE06+rVV10": 6.45, "rev-vdW-DF2": 6.09, "RPBE": 4.77}, "top_over_the_free_atom_eV": {"r²SCAN+rVV10": -0.82, "HSE06+rVV10": -0.91, "rev-vdW-DF2": -1.09, "RPBE": -0.33}, "deepest_minimum_over_the_solid_metal_eV": {"r²SCAN+rVV10": 2.63}, "top_over_the_solid_metal_eV": {"r²SCAN+rVV10": 7.54}, "deepest_minimum_over_an_adatom_on_the_perfect_sheet_eV": {"r²SCAN+rVV10": -4.08, "HSE06+rVV10": -4.75, "rev-vdW-DF2": -4.34, "RPBE": -3.7}, "top_over_an_adatom_on_the_perfect_sheet_eV": {"r²SCAN+rVV10": 0.83, "HSE06+rVV10": 0.78, "rev-vdW-DF2": 0.66, "RPBE": 0.74}}, "agreement": {"barrier_from_above": "The 4 functionals span 1.09 eV (22% of r²SCAN+rVV10's value), and agree on the sign.", "binding_energy": "The 4 functionals span 1.68 eV (29% of r²SCAN+rVV10's value), and agree on the sign.", "top_over_the_free_atom": "The 4 functionals span 0.76 eV (93% of r²SCAN+rVV10's value), and agree on the sign."}, "rates": {"about": "log₁₀ of the passages a second of an atom at the upper landing, by Arrhenius's law with an assumed, and not calculated, attempt frequency of 10¹³ per second. It leaves out getting away on the far side, and the atom's leaving by easier ways.", "at_100_C": {"r²SCAN+rVV10": -53.3, "HSE06+rVV10": -61.7, "rev-vdW-DF2": -54.5, "RPBE": -47.0, "spread_in_decades": 14.7}, "at_400_C": {"r²SCAN+rVV10": -23.8, "HSE06+rVV10": -28.4, "rev-vdW-DF2": -24.4, "RPBE": -20.2, "spread_in_decades": 8.2}}, "landing_from_above": {"height_A": -0.02, "nearest_neighbours_A": {"O": [2.15], "Mo": [2.54, 2.67, 2.7], "Te": [2.69, 2.72, 2.77, 2.85, 2.88]}, "guest_hirshfeld_moment_muB": 0.0, "guest_bader_charge_e": 0.84, "sheet_bonds_opened": ["Mo–Te from 2.75 to 4.11 Å", "Mo–Te from 2.73 to 4.15 Å"], "sheet_bonds_made": ["Mo–Mo from 3.52 to 2.67 Å", "Mo–Te from 4.29 to 2.86 Å", "Mo–Te from 4.32 to 2.83 Å"], "largest_move_of_a_sheet_atom_A": 1.51, "cell_moment_muB": {"r²SCAN+rVV10": 0.0, "HSE06+rVV10": 0.0, "rev-vdW-DF2": 0.0, "RPBE": 0.0}, "highest_filled_and_lowest_empty_level_from_the_upper_vacuum_eV": {"r²SCAN+rVV10": [-4.8, -4.15], "HSE06+rVV10": [-5.12, -4.06]}}, "landing_from_below": {"height_A": -3.41, "nearest_neighbours_A": {"Te": [2.68, 2.7, 2.7]}, "guest_hirshfeld_moment_muB": 3.98, "guest_bader_charge_e": 0.32, "largest_move_of_a_sheet_atom_A": 0.21, "cell_moment_muB": {"r²SCAN+rVV10": 6.0, "HSE06+rVV10": 6.0, "rev-vdW-DF2": 6.0, "RPBE": 6.0}, "highest_filled_and_lowest_empty_level_from_the_upper_vacuum_eV": {"r²SCAN+rVV10": [-4.66, -4.04], "HSE06+rVV10": [-4.79, -3.95]}}, "top_of_the_path": {"height_A": -3.03, "nearest_neighbours_A": {"Te": [2.54, 2.57, 2.71]}, "guest_hirshfeld_moment_muB": 3.21, "guest_bader_charge_e": 0.45, "sheet_bonds_opened": ["Mo–Te from 2.74 to 3.30 Å"], "largest_move_of_a_sheet_atom_A": 0.65, "cell_moment_muB": {"r²SCAN+rVV10": 4.0, "HSE06+rVV10": 4.0, "rev-vdW-DF2": 4.0, "RPBE": 4.0}, "highest_filled_and_lowest_empty_level_from_the_upper_vacuum_eV": {"r²SCAN+rVV10": [-4.6, -4.18], "HSE06+rVV10": [-4.95, -4.07]}, "energy_of_bending_the_sheet_alone_eV": 1.24}, "path": {"about": "From above to below, in r²SCAN+rVV10, without the finer mesh. Energies count from the landing from above, and the images' include the smearing's entropy.", "steps": [{"minimum_eV": 0.0, "height_A": -0.02, "nearest_neighbours_A": {"O": [2.15], "Mo": [2.54, 2.67, 2.7], "Te": [2.69, 2.72, 2.77, 2.85, 2.88]}}, {"hop": "climbed", "top_eV": 1.25, "images_height_A": [-0.02, -0.11, -0.15, -0.06, 0.02, 0.16, 0.08, -0.02, -0.03], "images_eV": [0.0, 0.35, 0.98, 1.25, 1.02, 0.88, 0.93, 0.68, 0.11], "images_cell_moment_muB": [0.0, 0.0, 0.0, 2.0, 2.0, 0.0, 0.0, 0.0, 0.0]}, {"minimum_eV": 0.11, "height_A": -0.03, "nearest_neighbours_A": {"O": [2.06], "Mo": [2.56, 2.68, 2.84], "Te": [2.71, 2.74, 2.81, 2.88, 2.9]}}, {"hop": "climbed", "top_eV": 1.25, "images_height_A": [-0.03, -0.02, 0.09, 0.07, -0.06, -0.15, -0.09, -0.22], "images_eV": [0.11, 0.71, 0.91, 1.04, 1.25, 0.86, 0.16, 0.56], "images_cell_moment_muB": [0.0, 0.0, 0.0, 0.0, 2.0, 0.0, 0.0, 0.0], "its_dips_relaxed": [{"minimum_eV": 0.0, "height_A": -0.02, "nearest_neighbours_A": {"O": [2.15], "Mo": [2.54, 2.67, 2.7], "Te": [2.69, 2.72, 2.77, 2.85, 2.88]}}]}, {"minimum_eV": 0.56, "height_A": -0.22, "nearest_neighbours_A": {"O": [2.17], "Mo": [2.54, 2.57, 2.63], "Te": [2.7, 2.7, 2.76, 2.83, 2.88]}}, {"hop": "climbed", "top_eV": 5.02, "images_height_A": [-0.22, -0.76, -0.89, -1.54, -1.9, -1.74, -3.03, -3.9, -3.41], "images_eV": [0.56, 1.52, 1.57, 1.71, 1.87, 2.58, 5.02, 4.53, 4.14], "images_cell_moment_muB": [0.0, 0.0, 0.0, 0.0, 0.0, 0.0, 6.0, 6.0, 6.0]}, {"minimum_eV": 4.14, "height_A": -3.41, "nearest_neighbours_A": {"Te": [2.68, 2.7, 2.7]}}], "crosses_this_far_from_the_axis_A": 1.8}, "structures": {"about": "Cartesian positions in Å, from r²SCAN+rVV10, of the guest and of 24 of the sheet's atoms about its way.", "cell": [[15.928, 3.065, 0.0], [-10.619, 12.261, 0.0], [0.0, 0.0, 18.0]], "empty": ["Mo -1.58 0.92 -0.10", "O 0.00 0.00 0.85", "Te 0.00 0.00 -2.14", "Mo -3.54 4.06 0.02", "Te -1.72 2.95 1.76", "Te -1.78 3.04 -1.80", "Mo 3.52 -2.03 -0.02", "Mo 1.58 0.91 -0.10", "Te 3.41 0.01 1.76", "Te 3.52 0.02 -1.80", "Mo 0.00 4.06 -0.02", "Te 1.72 2.94 1.76", "Te 1.78 3.03 -1.80", "Te 0.00 6.09 1.82", "Mo 5.28 1.04 0.02", "Mo 3.54 4.05 0.02", "Mo -3.52 -2.03 -0.02", "Te -1.69 -2.96 1.76", "Te -1.75 -3.06 -1.80", "Te -3.40 0.02 1.76", "Te -3.52 0.02 -1.80", "Mo 0.00 -1.82 -0.10", "Te 1.69 -2.96 1.76", "Te 1.74 -3.06 -1.80"], "landing_from_above": ["W 0.32 1.75 -0.13", "Mo -1.99 0.68 -0.13", "O -0.22 -0.09 0.84", "Te -0.15 -0.06 -2.17", "Mo -3.50 4.06 0.03", "Te -1.62 2.89 1.66", "Te -1.68 3.00 -1.73", "Mo 3.86 -2.10 0.00", "Mo 1.66 -0.60 -0.14", "Te 3.53 0.06 1.72", "Te 3.67 0.02 -1.80", "Mo 0.10 4.41 0.00", "Te 1.80 3.05 1.75", "Te 1.84 3.19 -1.80", "Te 0.02 6.24 1.93", "Mo 5.39 1.14 0.03", "Mo 3.65 4.14 0.04", "Mo -3.62 -2.06 -0.04", "Te -1.87 -3.00 1.86", "Te -1.95 -3.14 -1.95", "Te -3.59 -0.06 1.85", "Te -3.74 -0.07 -1.95", "Mo -0.43 -2.01 -0.12", "Te 1.69 -2.82 1.66", "Te 1.74 -2.94 -1.73"], "landing_from_below": ["W 1.90 1.09 -3.58", "Mo -1.59 0.92 -0.11", "O 0.01 0.01 0.78", "Te -0.13 -0.08 -2.28", "Mo -3.54 4.05 0.03", "Te -1.71 2.94 1.76", "Te -1.80 3.04 -1.81", "Mo 3.51 -2.07 -0.02", "Mo 1.57 0.90 -0.18", "Te 3.40 0.03 1.69", "Te 3.63 -0.04 -1.85", "Mo -0.04 4.07 -0.02", "Te 1.72 2.92 1.69", "Te 1.78 3.16 -1.85", "Te 0.00 6.08 1.82", "Mo 5.32 1.07 0.02", "Mo 3.58 4.07 0.02", "Mo -3.52 -2.03 -0.01", "Te -1.69 -2.96 1.76", "Te -1.76 -3.09 -1.79", "Te -3.39 0.02 1.76", "Te -3.55 0.02 -1.79", "Mo 0.00 -1.84 -0.11", "Te 1.68 -2.95 1.76", "Te 1.73 -3.08 -1.81"], "top_of_the_path": ["W 0.28 1.93 -3.24", "Mo -1.59 0.85 -0.26", "O 0.00 0.00 0.68", "Te -0.27 -0.45 -2.54", "Mo -3.55 4.07 0.02", "Te -1.68 2.89 1.65", "Te -1.80 3.07 -1.93", "Mo 3.50 -2.04 -0.04", "Mo 1.54 1.00 -0.19", "Te 3.33 0.05 1.70", "Te 3.49 0.05 -1.82", "Mo 0.01 4.13 -0.06", "Te 1.74 2.98 1.69", "Te 1.93 3.25 -1.79", "Te -0.02 6.07 1.83", "Mo 5.27 1.07 0.02", "Mo 3.65 4.13 0.08", "Mo -3.55 -2.04 -0.03", "Te -1.69 -2.97 1.76", "Te -1.79 -3.18 -1.75", "Te -3.34 0.02 1.70", "Te -3.60 -0.02 -1.87", "Mo 0.00 -1.88 -0.12", "Te 1.69 -2.94 1.77", "Te 1.74 -3.12 -1.79"]}, "notes_on_the_results": {"doubts": ["The top is a crossing of two electronic states, and not a smooth saddle. Other functionals would put that crossing elsewhere, so their single points there are probably too low."]}, "run_times": ["relaxation with r²SCAN+rVV10 in our DFT code (3 atoms): 9 s on 8 vCPUs (AMD EPYC).", "starting structures, relaxed by the learned potential PET-MAD-S 1.6 (63 atoms): 37 s on 4 vCPUs (AMD EPYC).", "r²SCAN+rVV10 relaxations in our DFT code, with searches for lower electronic states, 22 runs (63 to 64 atoms): 151 to 5,179 s each on 16 vCPUs (AMD EPYC, Intel Xeon).", "a search for resting places and paths, by the learned potential PET-MAD-S 1.6 (64 atoms): 884 s on 8 vCPUs (Intel Xeon).", "r²SCAN+rVV10 climbing elastic band in our DFT code, with a search for lower electronic states at its top, 7 runs (64 atoms): 998 to 6,450 s each on 16 vCPUs (AMD EPYC).", "single points in our DFT code, with searches for lower electronic states, by r²SCAN+rVV10, rev-vdW-DF2, RPBE, 6 runs (1 to 64 atoms): 75 to 2,468 s each on 16 vCPUs (AMD EPYC, Intel Xeon Platinum 8259CL).", "HSE06+rVV10 single point in our DFT code, started from r²SCAN+rVV10's, with searches for lower electronic states, 5 runs (1 to 64 atoms): 14 to 168 s each on one H200.", "single points in our DFT code, with searches for lower electronic states, by r²SCAN+rVV10 (63 atoms): 248 s on 16 vCPUs (AMD EPYC).", "r²SCAN+rVV10 relaxation of the solid metal in our DFT code (1 atoms): 14 s on 8 vCPUs (AMD EPYC)."]}